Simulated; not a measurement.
{"formula": "K2Cu2HgCl6", "space_group": "C2/m", "property": "electric field gradients and quadrupole couplings", "method": {"name": "r²SCAN+rVV10", "program": "dft", "known_error": "These runs use's own PAW data, which differ from the ground state's."}, "notes": ["The gradients are for atoms at rest. Vzz is the tensor's principal value of largest size. A coupling is the size of eQVzz/h, for the isotope's tabulated quadrupole moment Q (Stone, IAEA, INDC(NDS)-0833, 2021). A site's number counts its element's sites in the structure's order.", "Spin–orbit coupling is left out, which can move the gradients at and beside Hg. In our tests it moved some heavy elements' by next to nothing, and Bi's in Bi₂Se₃ by over half.", "We haven't compared a gradient at Hg with measurement, so the known error doesn't cover it.", "The remaining notes are on the crystal's structure and ground state.", "r²SCAN binds monovalent Cu in halides too weakly against divalent Cu and the metal, by 0.3 to 0.5 eV for each Cu atom in our tests against measurement. So it makes the real CuCl, CuBr and CuI unstable, and halides with less Cu too stable.", "r²SCAN+rVV10 puts Cu's and Ag's filled d levels too high, so such a compound's gap is typically 1 to 2 eV too narrow, and can close."], "values": {"sites": {"K": {"Vzz_1e21_V_per_m2": -0.76, "asymmetry": 0.4, "isotope": "39K", "quadrupole_coupling_size_MHz": 1.1, "highest_NQR_line_MHz": 0.566}, "Cu": {"Vzz_1e21_V_per_m2": 11.0, "asymmetry": 0.06, "isotope": "63Cu", "quadrupole_coupling_size_MHz": 58.8, "highest_NQR_line_MHz": 29.4}, "Hg": {"Vzz_1e21_V_per_m2": 14.5, "asymmetry": 0.25, "Vzz_axis": "at 87° to its shortest bond (to Cl)", "isotope": "201Hg", "quadrupole_coupling_size_MHz": 136, "highest_NQR_line_MHz": 68.6}, "Cl1": {"Vzz_1e21_V_per_m2": 13.0, "asymmetry": 0.09, "isotope": "35Cl", "quadrupole_coupling_size_MHz": 25.8, "highest_NQR_line_MHz": 12.9}, "Cl2": {"Vzz_1e21_V_per_m2": 10.7, "asymmetry": 0.62, "isotope": "35Cl", "quadrupole_coupling_size_MHz": 21.2, "highest_NQR_line_MHz": 11.3}}}, "structure": {"cell": {"a": 12.635, "b": 7.162, "c": 7.16, "beta": 119.72}, "sites": [["K", "4i", 0.2326, 0, 0.7023], ["Cu", "4i", 0.4486, 0, 0.2922], ["Hg", "2a", 0, 0, 0], ["Cl", "4i", 0.2491, 0, 0.1468], ["Cl", "8j", 0.0574, 0.2494, 0.3084]], "relaxed_in": "r²SCAN+rVV10", "starting_structure": "a calculated one from the Alexandria database"}, "ground_state": {"method": "r²SCAN+rVV10", "program": "dft", "energy_above_hull_meV_per_atom": 53, "magnetic_order": "none"}, "run_times": {"this_property": ["r²SCAN+rVV10 single point with electric field gradients (11 atoms, 144 k-points): 27 s on 4 vCPUs (Intel Xeon)."]}}